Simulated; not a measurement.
{"formula": "NaInGe2Cl8", "space_group": "P-1", "property": "spin–orbit splittings at the band edges", "method": {"name": "r²SCAN with spin–orbit coupling", "program": "dft", "known_error": "In our tests on 11 semiconductors with no atom heavier than tellurium, r²SCAN's split-off energies were typically 5% under the measured ones (in Carrier and Wei, arXiv:cond-mat/0403409), while its gaps are usually too narrow, and its spin splittings have had only one test against measurement (Sakano et al., arXiv:1205.3005)."}, "notes": ["The bands, and so the gap, were made self-consistent with spin–orbit coupling, with no atom moved.", "The crystal has an inversion, which with time reversal keeps every level twofold, so no band's spins are split.", "Coordinates of k are in the reciprocal axes of the conventional cell.", "The remaining notes are on the crystal's structure and ground state.", "The gap of a halide in r²SCAN+rVV10 is typically 25 to 35% too narrow, by our tests."], "values": {"r²SCAN_gap_without_the_coupling_eV": 3.16, "r²SCAN_gap_with_the_coupling_eV": 3.16, "valence_top_at": "near k = (0.23, 0.27, −0.46)", "conduction_bottom_at": "zone-boundary point k = (0.5, 0, 0)", "valence_spin_splitting_meV": 0, "valence_spin_splitting_coefficient_α_eV_Å": 0, "conduction_spin_splitting_meV": 0, "conduction_spin_splitting_coefficient_α_eV_Å": 0}, "structure": {"cell": {"a": 5.904, "b": 6.812, "c": 7.87, "alpha": 92.45, "beta": 93.87, "gamma": 92.82}, "sites": [["Na", "1a", 0, 0, 0], ["In", "1b", 0, 0, 0.5], ["Ge", "2i", 0.4806, 0.5741, 0.2529], ["Cl", "2i", 0.2142, 0.1733, 0.2908], ["Cl", "2i", 0.2156, 0.6866, 0.4567], ["Cl", "2i", 0.259, 0.6528, 0.018], ["Cl", "2i", 0.2936, 0.1079, 0.7522]], "relaxed_in": "r²SCAN+rVV10", "starting_structure": "a calculated one from the Alexandria database"}, "ground_state": {"method": "r²SCAN+rVV10", "program": "dft", "energy_above_hull_meV_per_atom": 40, "magnetic_order": "none"}, "notes_on_the_results": {"notes": ["Without the coupling, neither edge is a threefold level that lies clear of the other bands, so no split-off energy is given."]}, "run_times": {"this_property": ["r²SCAN single point (12 atoms, 32 k-points): 4 s on 4 vCPUs (AMD EPYC).", "r²SCAN single point (12 atoms, 126 k-points): 10 s on 16 vCPUs (Intel Xeon).", "r²SCAN single point with band energies, 2 runs (12 atoms, 32 k-points): 12 s (bands at 132 k-points) and 20 s (bands at 90 k-points) on 16 vCPUs (Intel Xeon).", "r²SCAN single point with band energies (12 atoms, 32 k-points, bands at 30 k-points): 7 s on 4 vCPUs (AMD EPYC).", "r²SCAN+SOC single point with band energies (12 atoms, 32 k-points, with a search for the band edges over many further k-points): 16 s on 16 vCPUs (Intel Xeon).", "Together these used 16 vCPU-minutes."]}}